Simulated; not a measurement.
{"formula": "Ag3Zn3Al2", "space_group": "C2/m", "property": "optical response and colour of a metal", "method": {"name": "r²SCAN", "program": "dft", "known_error": "In our tests on 21 metals, its reflectance near 633 nm missed the measured one by 4 percentage points in the median, but by 19 to 28 in copper, TiN and AuAl₂, and in an earlier test by 38 in VN."}, "notes": ["The spectrum is that of independent particles, without local fields or spin–orbit coupling. The free electrons' damping isn't calculated, but taken as 0.1 eV. The transitions between bands are smeared by 0.1 eV, and their lifetimes, which would smooth peaks and dips, are left out.", "A reflectance is a flat surface's at normal incidence, and the colour is that of its mirror reflection in daylight. They and ε are means over polarisations. The film is free-standing and has that mean ε, and the sunlight is AM1.5G. The sphere is far smaller than the wavelength, and a value for a range is a mean over photon energy. The dip is the lowest clear local minimum from 390 to 750 nm, and its place is only rough.", "r²SCAN puts the filled d bands of Ag too high, so any transitions from them begin too low, in a true metal by some tenths of an eV.", "The lowest plasmon is taken as the first energy at which ε₁ rises through zero with an ε₂ under 2, or under 5 if that zero is sharp. The strongest peak of energy loss can lie far higher. Over 8 eV ε₁ often grazes zero, so the plasmon can be many eV wide, and another zero could have counted. Its energy hasn't been tested against measurement."], "structure": {"cell": {"a": 12.157, "b": 4.551, "c": 5.014, "beta": 113.15}, "sites": [["Ag", "2a", 0, 0, 0], ["Ag", "4i", 0.1329, 0, 0.5958], ["Zn", "2d", 0, 0.5, 0.5], ["Zn", "4i", 0.3779, 0, 0.8201], ["Al", "4i", 0.2475, 0, 0.1815]], "relaxed_in": "r²SCAN", "starting_structure": "a calculated one from the Alexandria database"}, "values": {"unscreened_plasma_energy_of_free_electrons_eV": 6.33, "least_unscreened_plasma_energy_over_polarisations_eV": 5.47, "polarisation_of_plasmon_and_onset": "in the direction in which the crystal conducts best", "lowest_plasmon_eV": 11.67, "interband_onset_eV": null, "reflectance_percent": {"450 nm": 73, "550 nm": 71, "633 nm": 69, "650 nm": 69}, "permittivity_at_633_nm": {"ε1": -14, "ε2": 27}, "dip_in_reflectance": {"wavelength_nm": 620, "reflectance_percent": 69}, "interband_ε2": {"0.5 eV": 104, "0.75 eV": 72, "1 eV": 53, "1.25 eV": 41, "1.5 eV": 35, "2 eV": 27, "3 eV": 13, "5 eV": 2.4}, "plasmonic_quality_−ε1/ε2_at_633_nm": 0.52, "colour_CIELAB": {"L*": 87, "a*": -1, "b*": -2, "C*": 2}, "sunlight_absorbed_by_an_opaque_piece_percent": 25, "daylight_through_a_10_nm_film_percent": 14, "width_of_hyperbolic_range_eV": 0.0, "absorption_of_a_small_sphere_in_water_um2_per_um3": {"400 to 700 nm": 9.0, "700 to 1350 nm": 3.0}, "mean_interband_ε2_from_800_to_2500_nm": 58}, "ground_state": {"method": "r²SCAN", "program": "dft", "energy_above_hull_meV_per_atom": 58, "magnetic_order": "none"}, "notes_on_the_results": {"notes": ["The free electrons' plasma energy is 6.33 eV (7.1 along b, 6.3 at 23° from c and 5.5 at 46° from a). The plasmon is given for light polarised in the direction in which the crystal conducts best. With the transitions between bands, the lowest plasmon lies at 11.67 eV, where that polarisation's ε₁ rises through zero and ε₂, with the free electrons' part, is 1.2.", "For light polarised in the direction in which the crystal conducts best, the ε₂ of the transitions between bands is already over 1 at 0.3 eV, the lowest energy that is looked at, so no onset is given. A clear window, in which it stays under 1 just above the plasmon, is looked for only where the plasmon lies under 5 eV.", "At 633 nm, by axis, ε is −22 + 29i at 8° from c, −18 + 26i along b and −2.5 + 26i nearly perpendicular to the bc plane. Depending on the polarisation, the reflectance runs from 60 to 75%, a contrast of 15 points.", "The absorption of a small sphere of it in water has no strong, clear peak between 0.5 and 5 eV, but rises to 191 μm² per μm³ by 5 eV. The sphere's plasmon needs ε₁ near −3.5 and a small ε₂."]}, "run_times": {"this_property": ["r²SCAN single point with independent-particle optics (8 atoms, 480 k-points, 240-point k-mesh for the optics, 91 bands, k·p interpolation between the k-points): 75 s on 4 vCPUs (AMD EPYC)."]}}